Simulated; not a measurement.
{"formula": "CuGa5S8", "space_group": "C2", "property": "dielectric response", "method": {"name": "r²SCAN perturbation theory, at 0 K", "program": "dft", "known_error": "In our tests against measurements, in r²SCAN, electronic permittivities over 5, in transition metals' compounds, were typically 16% too high (12 crystals), and static ones under 20 in those compounds were 13% off (10, mostly measured at room temperature)."}, "notes": ["In our tests on crystals that have gaps under 1.5 eV and no Pb or Bi, the electronic permittivity was up to 40% off.", "Our six compounds of Cu had electronic permittivities 15 to 38% too high.", "The indices and the reflectance, at normal incidence, hold well below the gap and above the vibrations, and the polarisability is by Clausius and Mossotti's relation. A single permittivity is a mean over directions, and the single index and the reflectance follow from the mean electronic permittivity. The principal indices are listed lowest first, and the birefringence is their spread.", "Tensors have x along a and y in the plane of a and b, and a Born tensor is that of the atom at its site's listed position, with a row for each direction of the field. An element's sites are numbered in the structure's order.", "The listed frequencies are harmonic, at Γ and transverse, with each degenerate set given once. Stability away from Γ wasn't calculated.", "The static permittivity is for a cell that keeps its shape, so it leaves out any part from a piezoelectric strain.", "The remaining notes are on the crystal's structure and ground state.", "r²SCAN puts Cu's and Ag's filled d levels too high, so such a compound's gap is typically 0.6 to 1.1 eV too narrow, and can close."], "caution": "Some of these results are doubtful; see the notes after them.", "values": {"static_permittivity": 9.31, "electronic_permittivity": 6.15, "ionic_permittivity": 3.16, "refractive_index": 2.48, "principal_refractive_indices": [2.472, 2.485, 2.486], "birefringence": 0.014, "reflectance_below_the_gap": 0.181, "electronic_polarisability_Å3_per_formula_unit": 43.7, "static_permittivity_tensor": [[9.03, 0, 0], [0, 9.87, 0], [0, 0, 9.04]], "electronic_permittivity_tensor": [[6.18, 0, 0.01], [0, 6.18, 0], [0.01, 0, 6.11]], "born_charges_e": [{"site": "Cu", "mean": 0.58, "tensor": [[0.61, 0, -0.15], [0, 0.51, 0], [0.13, 0, 0.6]]}, {"site": "Ga1", "mean": 2.67, "tensor": [[2.72, 0, -0.46], [0, 2.45, 0], [0.47, 0, 2.83]]}, {"site": "Ga2", "mean": 2.63, "tensor": [[2.82, 0, 0.47], [0, 2.19, 0], [-0.47, 0, 2.9]]}, {"site": "Ga3", "mean": 2.71, "tensor": [[2.9, 0, -0.54], [0, 2.47, 0], [0.52, 0, 2.76]]}, {"site": "Ga4", "mean": 2.69, "tensor": [[2.38, 0.1, 0.15], [0.03, 3.31, -0.06], [-0.1, 0.1, 2.39]]}, {"site": "S1", "mean": -1.87, "tensor": [[-1.38, -0.74, -0.02], [-0.61, -1.85, 0.07], [0, 0.03, -2.38]]}, {"site": "S2", "mean": -1.62, "tensor": [[-1.46, -0.45, 0.38], [-0.52, -1.7, 0.4], [0.15, 0.58, -1.71]]}, {"site": "S3", "mean": -1.92, "tensor": [[-2.38, -0.04, -0.11], [-0.09, -1.95, -0.65], [-0.04, -0.75, -1.42]]}, {"site": "S4", "mean": -1.58, "tensor": [[-1.68, 0.61, -0.06], [0.42, -1.62, 0.47], [-0.33, 0.43, -1.43]]}], "infrared_active_frequencies_cm-1": [63, 71, 80, 89, 92, 101, 108, 112, 119, 123, 128, 134, 152, 169, 179, 224, 226, 228, 228, 253, 264, 267, 281, 300, 312, 313, 325, 328, 331, 334, 345, 352, 362, 367, 369, 373, 381, 386, 387], "permittivity_that_each_adds": [0.06, 0.04, 0.05, 0.0, 0.0, 0.06, 0.09, 0.08, 0.01, 0.0, 0.03, 0.03, 0.02, 0.43, 0.04, 0.11, 0.07, 0.01, 0.06, 0.01, 0.13, 0.04, 0.01, 0.4, 0.09, 0.41, 0.26, 0.05, 0.06, 0.01, 0.0, 0.12, 0.02, 0.08, 0.0, 0.0, 0.03, 0.11, 0.14], "other_optical_frequencies_cm-1": [], "highest_polar_longitudinal_frequency_cm-1": 409}, "structure": {"cell": {"a": 7.456, "b": 10.42, "c": 7.452, "beta": 90.22}, "sites": [["Cu", "2a", 0, 0, 0], ["Ga", "2a", 0, 0.5124, 0], ["Ga", "2b", 0, 0.5002, 0.5], ["Ga", "2b", 0, 0.9876, 0.5], ["Ga", "4c", 0.2368, 0.7505, 0.2433], ["S", "4c", 0.0011, 0.3717, 0.2482], ["S", "4c", 0.012, 0.8708, 0.7521], ["S", "4c", 0.2472, 0.1271, 0.4948], ["S", "4c", 0.2471, 0.1297, 0.006]], "relaxed_in": "r²SCAN", "starting_structure": "a guess, made by putting other elements into another crystal's structure, and relaxing or resizing it with learned potentials"}, "ground_state": {"method": "r²SCAN", "program": "dft", "energy_above_hull_meV_per_atom": 0, "magnetic_order": "none"}, "notes_on_the_results": {"notes": ["The k-mesh may be coarse for the vibrations. It wasn't refined further, since a small error in their forces would change the static permittivity by under 4%.", "The least direct gap is only 1.23 eV in r²SCAN, whose gaps are usually too narrow, so the electronic permittivity and the figures that grow with it may be too large. In our tests r²SCAN's ε∞ was 7% above measurement in GaAs, but 29% in Cu₂O, whose band edge has d states.", "Of the 3.16 that the ions add to the mean permittivity, 0.43 comes from the vibration at 169 cm⁻¹ (kinetic energy 63% Ga and 37% S), 0.41 from that at 313 cm⁻¹ (73% S and 27% Ga) and 0.40 from that at 300 cm⁻¹ (72% S and 28% Ga). The polar vibrations' mean frequency, weighted by what each adds and taken over inverse squares, is 204 cm⁻¹. That leaves out those under 80 cm⁻¹, which together add only 0.10.", "The lowest optical vibration's kinetic energy is 56% Ga, 29% S and 15% Cu, and the highest one's 80% S and 20% Ga."]}, "run_times": {"this_property": ["r²SCAN DFPT Γ-point phonons, permittivity and Born charges with their ground state (14 atoms, 72 k-points, further k-points of its own for the field's response): 73 s on 16 vCPUs (AMD EPYC)."]}}